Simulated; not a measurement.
{"formula": "Tl4HgI6", "space_group": "P4/mnc", "property": "dielectric response", "method": {"name": "r²SCAN perturbation theory for the field, and r²SCAN+rVV10 finite displacements for the vibrations, at 0 K", "program": "dft", "known_error": "In our tests against measurements, in r²SCAN, electronic permittivities of main-group and closed-shell compounds were typically 4% too high (65 crystals)."}, "notes": ["In our tests on crystals that have gaps under 1.5 eV and no Pb or Bi, the electronic permittivity was up to 40% off.", "The indices and the reflectance, at normal incidence, hold well below the gap and above the vibrations, and the polarisability is by Clausius and Mossotti's relation. A single permittivity is a mean over directions, and the single index and the reflectance follow from the mean electronic permittivity. The principal indices are listed lowest first, and the birefringence is their spread.", "Tensors have x along a and y in the plane of a and b, and a Born tensor is that of the atom at its site's listed position, with a row for each direction of the field. An element's sites are numbered in the structure's order.", "The listed frequencies are harmonic, at Γ and transverse, with each degenerate set given once. Stability away from Γ wasn't calculated.", "The values leave out spin–orbit coupling.", "The remaining notes are on the crystal's structure and ground state.", "Without spin–orbit coupling, the gap in r²SCAN+rVV10 of a halide of Tl or Pb is typically about 10% too narrow."], "caution": "Some of these results are doubtful; see the notes after them.", "structure": {"cell": {"a": 9.321, "c": 9.296}, "sites": [["Tl", "8g", 0.1458, 0.6458, 0.25], ["Hg", "2a", 0, 0, 0], ["I", "4e", 0, 0, 0.2917], ["I", "8h", 0.1444, 0.327, 0]], "relaxed_in": "r²SCAN+rVV10", "starting_structure": "a measured one from the Crystallography Open Database"}, "values": {"static_permittivity": null, "electronic_permittivity": 6.47, "ionic_permittivity": null, "refractive_index": 2.54, "principal_refractive_indices": [2.505, 2.505, 2.621], "birefringence": 0.115, "reflectance_below_the_gap": 0.19, "electronic_polarisability_Å3_per_formula_unit": 62.3, "static_permittivity_tensor": null, "electronic_permittivity_tensor": [[6.28, 0, 0], [0, 6.28, 0], [0, 0, 6.87]], "born_charges_e": [{"site": "Tl", "mean": 2.16, "tensor": [[2.17, -0.03, 0.18], [-0.03, 2.17, -0.18], [0.29, -0.29, 2.16]]}, {"site": "Hg", "mean": 2.55, "tensor": [[2.49, -0.04, 0], [0.04, 2.49, 0], [0, 0, 2.68]]}, {"site": "I1", "mean": -1.44, "tensor": [[-1.51, 0.04, 0], [-0.04, -1.51, 0], [0, 0, -1.28]]}, {"site": "I2", "mean": -2.08, "tensor": [[-1.96, 0.19, 0], [0.15, -2.1, 0], [0, 0, -2.19]]}], "infrared_active_frequencies_cm-1": [9, 16, 32, 36, 43, 44, 47, 50, 57, 58, 65, 71, 82, 174], "permittivity_that_each_adds": null, "other_optical_frequencies_cm-1": [21, 29, 29, 30, 34, 34, 35, 35, 37, 37, 37, 44, 50, 54, 55, 57, 60, 60, 63, 63, 63, 64, 65, 65, 68, 74, 75, 79, 84, 122, 122, 174], "highest_polar_longitudinal_frequency_cm-1": 177}, "ground_state": {"method": "r²SCAN+rVV10", "program": "dft", "energy_above_hull_meV_per_atom": 0, "magnetic_order": "none"}, "notes_on_the_results": {"notes": ["The least direct gap is only 1.31 eV in r²SCAN+rVV10, whose gaps are usually too narrow, so the electronic permittivity and the figures that grow with it may be too large. In our tests r²SCAN's ε∞ was 7% above measurement in GaAs, but 29% in Cu₂O, whose band edge has d states.", "The static permittivity is too unsure to count as a result. A polar vibration, at 9 cm⁻¹, is too near zero to tell whether the crystal would distort, since for such a vibration a real frequency under 20 cm⁻¹ can't be told from an imaginary one. As calculated, the static permittivity would be 66.5 in the plane of a and b and 20.1 along c, with a mean of 51.0. The polar vibrations' mean frequency, weighted by what each adds and taken over inverse squares, is only roughly 11 cm⁻¹.", "The lowest optical vibration's kinetic energy is 78% Hg and 18% Tl, and the highest one's 52% Hg and 48% I.", "The structure's symmetry forbids piezoelectricity.", "The remaining notes are on the crystal's structure and ground state.", "The crystal's relaxation began in space group P4nc with 22 atoms in the primitive cell, and ended within 0.03 Å of the higher symmetry of space group P4/mnc."]}, "run_times": {"this_property": ["r²SCAN+rVV10 finite-difference Γ-point phonons with their ground state, 2 runs (22 atoms): 4.2 min (36 k-points) and 8.8 min (108 k-points) on 16 vCPUs (AMD EPYC).", "r²SCAN DFPT permittivity and Born charges with their ground state (22 atoms, 36 k-points, further k-points of its own for the field's response): 94 s on 16 vCPUs (AMD EPYC).", "Together these used 3.9 vCPU-hours."]}}